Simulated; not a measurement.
{"formula": "WMoCr", "space_group": "P3m1", "property": "orbital make-up of the electronic states", "method": {"name": "r²SCAN, with Löwdin's projections of the states", "program": "our DFT code", "known_error": "In our tests on 61 crystals, our DFT code and VASP agreed within 0.05 eV on a centre and 1 point on a share nine times in ten, but another choice of orbitals often changes a share by 10 to 60% of itself, and typically moves a centre by 0.1 eV, or by 0.3 for an early metal's d and 0.7 for a metal's p."}, "notes": ["Our DFT code projects the states on free atoms' orbitals, made orthogonal by Löwdin's method, and our own script averages over energy, so counts and shares are approximate.", "A shell's centre is the mean energy of the middle 80% of its filled states, over all its element's atoms, and its marks are the means around their 10% and 90% points. Its count includes its share of the bonds, so a formally empty shell has one too.", "Energies are from the Fermi level, and states are counted down to −17 eV. A shell may have gaps between its marks, so its centre is a mean and needn't be a level. Weight in a distant band can pull a mark far out, and the centre too.", "Densities of states are of both spins, and are converged to about 5%, except beside narrow peaks and in dips. Those at the Fermi level are averaged over about 0.1 eV, so beside a steep edge they take in its tail.", "The rest of the states lies in shells that aren't named, such as most elements' outer s, or in no orbital, as between the atoms. Most metals' empty p shells aren't projected on, so their neighbours' counts and shares take in part of that weight.", "These states are calculated without spin–orbit coupling, which would split W 5d.", "The remaining notes are on the crystal's structure and ground state.", "r²SCAN puts the magnetic metals Cr, Fe and Co too low in energy beside many of their compounds, so one that has been made can seem unstable, most of all where that element is among its competing phases."], "caution": "The crystal's structure or ground state is in some doubt; see the notes after the results.", "structure": {"cell": {"a": 4.33, "c": 5.32}, "sites": [["W", "1a", 0, 0, 0], ["W", "1b", "1/3", "2/3", 0.3237], ["Mo", "1a", 0, 0, 0.4996], ["Mo", "1c", "2/3", "1/3", 0.6719], ["Cr", "1b", "1/3", "2/3", 0.8355], ["Cr", "1c", "2/3", "1/3", 0.161]], "relaxed_in": "r²SCAN", "starting_structure": "a calculated one from the Alexandria database"}, "values": {"filled_shells": {"W 5d": {"electrons_per_atom": 4.8, "centre_eV": -3.07, "lower_mark_eV": -5.0, "upper_mark_eV": -1.3}, "Mo 4d": {"electrons_per_atom": 5.2, "centre_eV": -3.1, "lower_mark_eV": -5.1, "upper_mark_eV": -1.2}, "Cr 3d": {"electrons_per_atom": 5.1, "centre_eV": -2.27, "lower_mark_eV": -4.4, "upper_mark_eV": -0.8}}, "states_at_the_fermi_level_per_eV_per_atom": 0.45, "mean_states_per_eV_per_atom_in_ranges_from_the_fermi_level": {"−1.5 to 0 eV": 0.72, "−0.3 to 0 eV": 0.39, "0 to 0.3 eV": 0.55, "0 to 1.5 eV": 1.13}, "shares_at_the_fermi_level_percent": {"Cr 3d": 44, "Mo 4d": 23, "W 5d": 21, "the rest": 13}, "states_at_the_fermi_level_per_eV_per_atom_of_its_element": {"W 5d": 0.28, "Mo 4d": 0.31, "Cr 3d": 0.6}}, "ground_state": {"method": "r²SCAN", "program": "our DFT code", "energy_above_hull_meV_per_atom": 143, "magnetic_order": "ferromagnetic"}, "notes_on_the_results": {"notes": ["Within 1.5 eV of the Fermi level the density of states, per eV and atom and averaged over about 0.1 eV, is highest (1.90) at +1.40 eV. Within 1.5 eV of the Fermi level it is lowest (0.37) at −0.20 eV.", "The remaining notes are on the crystal's structure and ground state.", "DFT often gives a metal weak moments that the real one lacks, so this one's may not be real."]}, "run_times": {"this_property": ["Our DFT code, r²SCAN single point with density of states (6 atoms, 700 k-points, 4,212-point k-mesh for the density of states, spin-polarised): 55 s on 16 vCPUs (AMD EPYC)."]}}